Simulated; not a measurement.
{"formula": "Li2Mg2PdCuSn2", "space_group": "P-4m2", "property": "optical response and colour of a metal", "method": {"name": "r²SCAN", "program": "dft", "known_error": "In our tests on 21 metals, its reflectance near 633 nm missed the measured one by 4 percentage points in the median, but by 19 to 28 in copper, TiN and AuAl₂, and in an earlier test by 38 in VN."}, "notes": ["The spectrum is that of independent particles, without local fields or spin–orbit coupling. The free electrons' damping isn't calculated, but taken as 0.1 eV. The transitions between bands are smeared by 0.1 eV, and their lifetimes, which would smooth peaks and dips, are left out.", "A reflectance is a flat surface's at normal incidence, and the colour is that of its mirror reflection in daylight. They and ε are means over polarisations. The film is free-standing and has that mean ε, and the sunlight is AM1.5G. The sphere is far smaller than the wavelength, and a value for a range is a mean over photon energy.", "The lowest plasmon is taken as the first energy at which ε₁ rises through zero with an ε₂ under 2, or under 5 if that zero is sharp. The strongest peak of energy loss can lie far higher."], "values": {"unscreened_plasma_energy_of_free_electrons_eV": 4.93, "least_unscreened_plasma_energy_over_polarisations_eV": 4.5, "polarisation_of_plasmon_and_onset": "across c", "lowest_plasmon_eV": 1.4, "interband_onset_eV": null, "width_of_clear_window_above_plasmon_eV": 0.0, "reflectance_percent": {"450 nm": 60, "550 nm": 48, "633 nm": 39, "650 nm": 36}, "permittivity_at_633_nm": {"ε1": 17, "ε2": 6.1}, "interband_ε2": {"0.5 eV": 62, "0.75 eV": 16, "1 eV": 5.3, "1.25 eV": 3.3, "1.5 eV": 3.2, "2 eV": 7.2, "3 eV": 28, "5 eV": 5.8}, "colour_CIELAB": {"L*": 74, "a*": -3, "b*": -12, "C*": 12}, "sunlight_absorbed_by_an_opaque_piece_percent": 46, "daylight_through_a_10_nm_film_percent": 24, "width_of_hyperbolic_range_eV": 0.0, "absorption_of_a_small_sphere_in_water_um2_per_um3": {"400 to 700 nm": 6.3, "700 to 1350 nm": 12}, "mean_interband_ε2_from_800_to_2500_nm": 13}, "structure": {"cell": {"a": 4.549, "c": 6.417}, "sites": [["Li", "1a", 0, 0, 0], ["Li", "1c", 0.5, 0.5, 0.5], ["Mg", "2g", 0, 0.5, 0.2465], ["Pd", "1b", 0.5, 0.5, 0], ["Cu", "1d", 0, 0, 0.5], ["Sn", "2g", 0, 0.5, 0.7441]], "relaxed_in": "r²SCAN", "starting_structure": "a calculated one from the Open Quantum Materials Database"}, "ground_state": {"method": "r²SCAN", "program": "dft", "energy_above_hull_meV_per_atom": 6, "magnetic_order": "none"}, "notes_on_the_results": {"notes": ["The free electrons' plasma energy is 4.93 eV (5.1 across c and 4.5 along c). The plasmon is given for light polarised across c, where the crystal conducts best. With the transitions between bands, the lowest plasmon lies at 1.40 eV, where that polarisation's ε₁ rises through zero and ε₂, with the free electrons' part, is 4.0. With such a loss a zero counts only if its width is under a fifth of its energy, and this one's width is 0.23 eV, which depends on the assumed damping. By axis, the lowest plasmons are: 1.40 eV across c and 1.45 eV along c.", "Up to 8 eV, the mean ε₂ of the transitions between bands has a local peak of 33 at 2.7 eV. For light polarised across c, the ε₂ of the transitions between bands is already over 1 at 0.3 eV, the lowest energy that is looked at, so no onset is given. It is over 1 at the plasmon, so no clear window, in which it would stay under 1, opens there.", "At 633 nm, depending on the polarisation, it reflects 39% across c and 37% along c, a contrast of 2 points.", "Between 0.5 and 5 eV, a small sphere of it in water absorbs with its most prominent peak at 1.33 eV, where its cross-section for each volume is 34 μm² per μm³ and ε is −3.9 + 4.2i for the polarisation that absorbs most. By 5 eV that cross-section has risen further, to 90. The sphere's plasmon needs ε₁ near −3.5 and a small ε₂."]}, "run_times": {"this_property": ["r²SCAN single point with independent-particle optics (8 atoms, 490 k-points, 245-point k-mesh for the optics, 91 bands, k·p interpolation between the k-points): 51 s on 4 vCPUs (Intel Xeon)."]}}